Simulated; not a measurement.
{"formula": "Ag2Al2GeO6", "space_group": "C2/m", "property": "Seebeck coefficient against doping and temperature", "of": {"carriers": "holes"}, "method": {"name": "Boltzmann equation at a constant relaxation time, on HSE06's bands with spin–orbit coupling, as our own script fitted them to its levels and r²SCAN's", "program": "The DFT code and BoltzTraP2 26.3.1", "known_error": "In our only tests with gaps over 1 eV in r²SCAN, on three oxides and TiCoSb, whose gaps reach 2.2 eV, it fell short of all 14 measured coefficients, typically by a third."}, "notes": ["BoltzTraP2 interpolated the bands from 281 k-points that symmetry leaves distinct, and misses further points near the edges by about 1 meV.", "Each mass is that of one parabolic band with as many holes and the same conductivity or Seebeck coefficient.", "The values without an axis are for grains of all orientations side by side. In so low a symmetry the axes are the conductivity's principal ones, which are found anew at each doping and temperature.", "While one sign of carrier conducts, the coefficient depends on how the relaxation time changes with energy, and not on its length. The second set of values has scattering in proportion to the density of states, which in doped crystals missed measurements by more, nearly always falling short, and sometimes had the wrong sign.", "The highest power factor is sought among the dopings of 10¹⁷ to 10²¹ per cm³ that give the coefficient the carriers' own sign, and leave the Fermi level within 0.5 eV of the gap.", "Doping only moves the Fermi level in the static crystal's bands, which is crude at 10²¹ per cm³. Phonon drag and polarons are left out, and whether the crystal can be so doped or so heated isn't calculated.", "The remaining notes are on the crystal's structure and ground state.", "r²SCAN puts Cu's and Ag's filled d levels too high, so such a compound's gap is typically 0.8 to 1.5 eV too narrow, and can close."], "caution": "The crystal's structure or ground state is in some doubt; see the notes after the results.", "structure": {"cell": {"a": 4.938, "b": 8.585, "c": 7.093, "beta": 119.51}, "sites": [["Ag", "4g", 0, 0.3329, 0], ["Al", "4h", 0, 0.3378, 0.5], ["Ge", "2c", 0, 0, 0.5], ["O", "4i", 0.2179, 0, 0.3482], ["O", "8j", 0.2762, 0.1683, 0.6581]], "relaxed_in": "r²SCAN", "starting_structure": "a calculated one from the Alexandria database"}, "values": {"net_doping_per_cm3": [1e+18, 1e+19, 1e+20, 1e+21], "seebeck_coefficient_microvolt_per_K": {"300 K": [651, 453, 257, 81], "600 K": [720, 522, 324, 132], "900 K": [757, 558, 360, 164]}, "seebeck_coefficient_with_scattering_by_density_of_states_microvolt_per_K": {"300 K": [617, 419, 230, 78], "600 K": [706, 507, 311, 128], "900 K": [747, 549, 352, 159]}, "seebeck_coefficient_by_axis_microvolt_per_K": {"best conducting": {"300 K": [645, 447, 250, 76], "600 K": [713, 515, 317, 127], "900 K": [751, 553, 355, 161]}, "second": {"300 K": [657, 459, 263, 86], "600 K": [727, 529, 331, 137], "900 K": [763, 565, 366, 169]}, "third": {"300 K": [658, 460, 265, 85], "600 K": [726, 528, 330, 132], "900 K": [758, 560, 361, 161]}}, "conductivity_over_relaxation_time_1e18_per_ohm_m_s": {"300 K": [0.014, 0.14, 1.4, 13], "600 K": [0.013, 0.13, 1.3, 13], "900 K": [0.013, 0.13, 1.3, 13]}, "conductivity_over_relaxation_time_by_axis_1e18_per_ohm_m_s": {"best conducting": {"300 K": [0.021, 0.21, 2.1, 18], "600 K": [0.019, 0.19, 1.9, 18], "900 K": [0.018, 0.18, 1.8, 17]}, "second": {"300 K": [0.014, 0.14, 1.4, 15], "600 K": [0.014, 0.14, 1.4, 15], "900 K": [0.015, 0.15, 1.5, 15]}, "third": {"300 K": [0.0063, 0.063, 0.63, 6.6], "600 K": [0.0065, 0.065, 0.65, 6.5], "900 K": [0.0064, 0.064, 0.64, 6.3]}}, "fermi_level_below_the_valence_band_top_eV": {"300 K": [-0.13, -0.07, -0.01, 0.1], "600 K": [-0.32, -0.2, -0.07, 0.09], "900 K": [-0.51, -0.33, -0.15, 0.07]}, "conductivity_mass_in_electron_masses": {"300 K": [2.0, 2.0, 2.1, 2.1], "600 K": [2.1, 2.1, 2.1, 2.2], "900 K": [2.2, 2.2, 2.2, 2.2]}, "seebeck_mass_in_electron_masses": {"300 K": [3.4, 3.4, 3.3, 2.8], "600 K": [2.9, 2.9, 2.9, 2.5], "900 K": [2.6, 2.6, 2.5, 2.3]}, "highest_power_factor_over_relaxation_time_1e10_W_per_m_K2_s": {"300 K": 12, "600 K": 24, "900 K": 34}, "doping_at_that_power_factor_per_cm3": {"300 K": 3e+20, "600 K": 7e+20, "900 K": 9e+20}, "seebeck_coefficient_at_that_power_factor_microvolt_per_K": {"300 K": 158, "600 K": 166, "900 K": 170}, "gap_of_these_bands_eV": 2.99}, "ground_state": {"method": "r²SCAN", "program": "dft", "energy_above_hull_meV_per_atom": 50, "magnetic_order": "none"}, "notes_on_the_results": {"notes": ["The bands are r²SCAN's, corrected by a fit to HSE06's own levels at 53 k-points. Near the edges the fit misses a point that is left out of it by about 1 meV, on average.", "The bands have a gap of 2.99 eV, against a gap of 1.97 eV in r²SCAN with spin–orbit coupling.", "Within 0.3 eV of their top, the valence bands have maxima at a point near k = (0.12, 0, 0.18) (2 valleys). Here k is in the reciprocal axes of the conventional cell. Valleys with a barrier of under 15 meV between them count as one.", "The remaining notes are on the crystal's structure and ground state.", "The crystal's relaxation moved far from the starting structure."]}, "run_times": {"this_property": ["r²SCAN+SOC single point with band energies, 5 runs (11 atoms, 80 k-points): from 11 s (bands at 12 k-points) to 24 s (bands at 86 k-points) on 16 vCPUs (Intel Xeon), summing to 87 s.", "Gaussian-process model of a hybrid's correction to the bands, 3 runs: 1 s each on 4 vCPUs (AMD EPYC), summing to 3 s.", "HSE06+SOC single point with band energies, 2 runs (11 atoms, 30 k-points, light settings): 38 s (bands at 23 k-points) and 56 s (bands at 18 k-points) on 16 vCPUs.", "BoltzTraP2, band interpolation and Boltzmann transport (11 atoms, 3 bands, 281 irreducible k-points): 5 s on 4 vCPUs (AMD EPYC).", "BoltzTraP2, band interpolation and search for valleys (11 atoms, 3 bands, 281 irreducible k-points): 3 s on 4 vCPUs (AMD EPYC).", "Together these used 49 vCPU-minutes."]}}